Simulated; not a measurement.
{"formula": "RhSbS", "space_group": "P2_13", "property": "shifts of the vibrations at Γ with pressure", "method": {"name": "harmonic modes at Γ, from force constants by perturbation theory in r²SCAN, in cells with 2% less and more volume, with the shape and atoms relaxed", "program": "Our DFT code, with our own scripts for the modes and their slopes", "known_error": "In our tests on 14 insulators without moments, half of 62 measured slopes, all under 10 cm⁻¹ per GPa, were met within 0.4, and nine in ten within 1.1."}, "notes": ["A Grüneisen parameter is −d ln ν/d ln V, and a slope is that times the frequency over the bulk modulus, both at zero pressure and 0 K.", "In our tests, two codes' Grüneisen parameters differed by up to 0.15 for lines above 170 cm⁻¹, and mostly by up to 0.4 for those from 90 to 150, and none under 90 was compared. For a line near 90 cm⁻¹ that pressure softens fast, they were −5.9 and −4.4.", "Polar modes are taken at their transverse frequencies.", "The values leave out spin–orbit coupling."], "caution": "The crystal's structure or ground state is in some doubt; see the notes after the results.", "structure": {"cell": {"a": 6.07}, "sites": [["Rh", "4a", 0.261, 0.261, 0.261], ["Sb", "4a", 0.6296, 0.6296, 0.6296], ["S", "4a", 0.8674, 0.8674, 0.8674]], "relaxed_in": "r²SCAN", "starting_structure": "a calculated one from the Materials Project"}, "values": {"highest_mode_slope_cm-1_per_GPa": 3.1, "highest_mode_gruneisen_parameter": 1.16, "least_gruneisen_parameter_of_modes_from_50_cm-1": 0.7, "modes": [{"frequency_cm-1": 112, "symmetry": "A", "allowed_in": "Raman", "gruneisen_parameter": 0.7, "slope_cm-1_per_GPa": 0.6, "kinetic_energy_and_motion": "Sb 75%, Rh 19%"}, {"frequency_cm-1": 118, "symmetry": "T", "allowed_in": "Raman and infrared", "gruneisen_parameter": 0.7, "slope_cm-1_per_GPa": 0.6, "kinetic_energy_and_motion": "Sb 55%, Rh 37%"}, {"frequency_cm-1": 125, "symmetry": "E", "allowed_in": "Raman", "gruneisen_parameter": 1.0, "slope_cm-1_per_GPa": 1.0, "kinetic_energy_and_motion": "Sb 59%, Rh 38%"}, {"frequency_cm-1": 165, "symmetry": "T", "allowed_in": "Raman and infrared", "gruneisen_parameter": 0.9, "slope_cm-1_per_GPa": 1.1, "kinetic_energy_and_motion": "Sb 86%"}, {"frequency_cm-1": 191, "symmetry": "T", "allowed_in": "Raman and infrared", "gruneisen_parameter": 1.94, "slope_cm-1_per_GPa": 2.8, "kinetic_energy_and_motion": "Rh 89%"}, {"frequency_cm-1": 193, "symmetry": "A", "allowed_in": "Raman", "gruneisen_parameter": 1.35, "slope_cm-1_per_GPa": 2.0, "kinetic_energy_and_motion": "Rh 80%, Sb 20%"}, {"frequency_cm-1": 213, "symmetry": "E", "allowed_in": "Raman", "gruneisen_parameter": 1.49, "slope_cm-1_per_GPa": 2.4, "kinetic_energy_and_motion": "Rh 48%, Sb 40%"}, {"frequency_cm-1": 217, "symmetry": "T", "allowed_in": "Raman and infrared", "gruneisen_parameter": 1.33, "slope_cm-1_per_GPa": 2.2, "kinetic_energy_and_motion": "Sb 47%, Rh 43%"}, {"frequency_cm-1": 230, "symmetry": "T", "allowed_in": "Raman and infrared", "gruneisen_parameter": 1.77, "slope_cm-1_per_GPa": 3.1, "kinetic_energy_and_motion": "Sb 47%, Rh 47%"}, {"frequency_cm-1": 276, "symmetry": "E", "allowed_in": "Raman", "gruneisen_parameter": 2.48, "slope_cm-1_per_GPa": 5.2, "kinetic_energy_and_motion": "S 85%; stretches Rh–S"}, {"frequency_cm-1": 289, "symmetry": "T", "allowed_in": "Raman and infrared", "gruneisen_parameter": 2.04, "slope_cm-1_per_GPa": 4.5, "kinetic_energy_and_motion": "S 90%; stretches Rh–S"}, {"frequency_cm-1": 298, "symmetry": "T", "allowed_in": "Raman and infrared", "gruneisen_parameter": 2.25, "slope_cm-1_per_GPa": 5.1, "kinetic_energy_and_motion": "S 80%, Rh 19%; stretches Rh–S"}, {"frequency_cm-1": 328, "symmetry": "A", "allowed_in": "Raman", "gruneisen_parameter": 1.1, "slope_cm-1_per_GPa": 2.8, "kinetic_energy_and_motion": "S 93%; stretches Sb–S"}, {"frequency_cm-1": 345, "symmetry": "T", "allowed_in": "Raman and infrared", "gruneisen_parameter": 1.16, "slope_cm-1_per_GPa": 3.1, "kinetic_energy_and_motion": "S 90%; stretches Sb–S"}], "bulk_modulus_GPa": 131}, "ground_state": {"method": "r²SCAN", "program": "our DFT code", "energy_above_hull_meV_per_atom": 0, "magnetic_order": "none"}, "notes_on_the_results": {"notes": ["A separate calculation of its harmonic spectrum, by frozen waves, found no imaginary mode at its own wavevectors.", "The remaining notes are on the crystal's structure and ground state.", "Only estimates put some other structures of this formula higher, so one may still be lower. They rest partly on a stored DFT result in VASP's r²SCAN+D3, shifted by a fit to the scale of our DFT code's r²SCAN, and partly on a structure that a learned potential relaxed, and DFT didn't.", "Without spin–orbit coupling, a narrow gap in r²SCAN of a compound of Sb, Te, Hg or Tl can be too wide as well as too narrow."]}, "run_times": {"this_property": ["Our DFT code, r²SCAN relaxation in a fixed cell, 3 runs (12 atoms, 250 k-points): from 6 s (1 step) to 10 s (4 steps) on 16 vCPUs (AMD EPYC), summing to 26 s.", "Our DFT code, r²SCAN DFPT Γ-point phonons with their ground state, 3 runs (12 atoms, 5×5×5 k-mesh): 31 to 44 s each on 16 vCPUs (AMD EPYC), summing to 1.8 min.", "Together these used 35 vCPU-minutes."]}}